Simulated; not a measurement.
{"material": "amorphous Ge₂₃In₆Se₇₁", "nominal_atomic_percent": {"Ge": 23.0, "In": 6.0, "Se": 71.0}, "how_its_cells_were_made": "A learned potential (a NEP) cooled 6 melts of about 100 atoms (starting temperature 1200 K) at 0.7 K/ps, under 0.3 GPa, and another, PET-MAD, annealed them. VASP, in r²SCAN+rVV10 without spin, then relaxed each glass's atoms and volume at 0 K. The melts were cooled under a load, which was chosen to bring six trial glasses near their measured densities. So fast a quench leaves more disorder than a real glass has, and the composition may really crystallise or unmix.", "cell": "Number 4 of 6. One cell's values scatter about the glass's.", "atoms_in_the_cell": {"Ge": 23, "In": 6, "Se": 71}, "structure": {"method": "A learned potential's quench, last relaxed in r²SCAN+rVV10 by our DFT code.", "cubic_cell_side_angstrom": 14.546, "positions_angstrom": {"Ge": [[6.72, 13.53, 2.6], [3.2, 5.6, 5.88], [9.71, 6.29, 6.85], [2.04, 9.72, 10.82], [9.37, 6.91, 3.19], [11.97, 5.3, 8.7], [6.99, 1.01, 8.77], [5.02, 14.37, 11.55], [13.26, 10.69, 1.92], [0.71, 4.71, 7.47], [4.31, 7.16, 11.92], [7.79, 1.96, 12.27], [14.14, 11.06, 11.96], [0.11, 13.22, 5.98], [5.02, 11.16, 4.65], [13.27, 4.5, 14.36], [8.89, 10.83, 9.72], [13.23, 3.43, 11.45], [11.85, 12.4, 8.06], [7.11, 5.58, 12.96], [14.14, 1.2, 8.43], [8.97, 1.05, 3.06], [7.39, 8.97, 11.73]], "In": [[12.21, 13.69, 2.47], [1.85, 14.31, 12.2], [7.23, 9.88, 2.15], [5.5, 6.62, 3.9], [8.12, 3.01, 6.06], [1.5, 13.95, 2.52]], "Se": [[11.37, 5.86, 0.31], [4.93, 8.43, 2.0], [10.06, 2.63, 4.35], [5.53, 5.75, 0.26], [6.86, 1.34, 2.06], [8.31, 11.14, 12.02], [8.62, 3.82, 13.49], [7.62, 5.37, 3.12], [14.16, 12.77, 0.95], [7.21, 10.33, 4.69], [11.28, 11.06, 9.95], [8.26, 12.23, 7.9], [9.87, 8.03, 5.23], [3.24, 11.58, 9.92], [11.95, 0.23, 8.45], [10.72, 1.01, 1.29], [6.0, 0.95, 13.4], [6.69, 12.03, 0.79], [3.85, 4.56, 3.86], [14.18, 5.98, 9.15], [4.8, 10.94, 7.02], [4.65, 7.42, 6.19], [7.61, 5.29, 7.12], [11.15, 11.4, 2.74], [9.39, 8.6, 1.58], [3.43, 5.91, 13.73], [9.77, 0.54, 12.19], [10.13, 11.81, 6.56], [1.5, 10.14, 13.1], [3.54, 9.92, 3.23], [14.39, 9.76, 9.95], [11.28, 3.52, 10.13], [11.26, 5.45, 2.63], [13.96, 2.86, 6.73], [4.97, 1.26, 7.43], [13.03, 9.08, 0.18], [0.47, 2.27, 10.38], [2.8, 7.56, 10.17], [3.85, 12.58, 12.57], [6.74, 13.62, 10.09], [7.41, 2.9, 10.15], [2.56, 10.83, 7.67], [13.26, 7.64, 3.33], [0.44, 6.79, 1.86], [0.1, 1.45, 3.39], [4.85, 13.46, 4.03], [14.09, 13.36, 11.51], [13.46, 11.34, 6.69], [14.01, 5.5, 12.34], [1.32, 14.28, 7.73], [1.66, 12.29, 4.5], [8.84, 0.92, 7.39], [2.99, 4.27, 7.89], [0.9, 6.17, 5.64], [0.22, 4.49, 1.68], [10.49, 7.13, 8.95], [13.14, 0.26, 4.76], [0.03, 9.62, 3.61], [5.25, 9.19, 12.69], [9.67, 14.04, 14.23], [5.88, 5.68, 10.94], [8.69, 13.43, 3.95], [11.47, 4.74, 6.45], [8.7, 7.34, 12.84], [7.6, 8.84, 9.37], [12.83, 2.31, 13.51], [3.35, 0.34, 1.08], [5.68, 2.11, 5.39], [12.11, 10.48, 13.11], [1.68, 1.35, 14.27], [3.41, 1.07, 10.43]]}}, "density": {"method": "The volume that VASP's r²SCAN+rVV10 gave after the learned potential's quench.", "known_error": "It was about 4% under the measured density in 32 chalcogenide glasses and films.", "g_per_cm3": 4.3}, "thermal_conductivity": {"method": "Calculated by the harmonic theory of Allen and Feldman, in r²SCAN+rVV10 without spin, by our plane-wave PAW DFT code. That relaxed the cell's atoms again at its volume, to 0.003 eV/Å, and found its force constants by perturbation theory, at 300 eV and Γ. They were interpolated to 4×4×4 wavevectors. The long-ranged forces of the Born charges are left out in this cell, where the filled and empty levels at that k-point, which may be a defect's, lie within 0.5 eV, and the levels there are smeared by 0.05 eV. A mode's diffusivity sums its couplings to the others by the heat flux, and we gave that sum's delta function a Gaussian's standard deviation of 0.39 meV, which is four spacings of the lower half of the modes. The modes have Bose–Einstein statistics, and the structure is frozen at every temperature. Anharmonicity, the long free paths of sound waves, any electrons' heat and a film's interfaces are left out.", "known_error": "It usually reads low, and it failed its check on changes. For about 35 chalcogenide glasses and films at room temperature, it gave a median of about 0.75 of the measured value, and 0.6 to 1.15 for eight in ten. Most bulk selenides read about 0.7, as did Ge₂Sb₂Te₅, the best-measured film, while one laboratory's films and two Te-rich glasses mostly read high. It followed the changes among bulk Ge–Ga–Se glasses, but among like tellurides it did worse than assuming none. Other temperatures are unchecked, and many such glasses soften or crystallise below 600 K.", "cautions": ["Some of these results are doubtful; see the notes after them."], "at_300_k_w_per_m_k": 0.141, "along_x_y_and_z_at_300_k_w_per_m_k": [0.132, 0.14, 0.151], "by_temperature_w_per_m_k": {"100 K": 0.127, "150 K": 0.135, "200 K": 0.138, "250 K": 0.14, "300 K": 0.141, "400 K": 0.142, "500 K": 0.142, "600 K": 0.143}, "notes_on_the_results": {"cautions": ["In this cell, some interpolated modes away from Γ are imaginary, and are left out."]}}, "run_times": ["r²SCAN+rVV10 relaxation, perturbation theory and Allen–Feldman sums in our DFT code (100 atoms): 996 s on 16 vCPUs (AMD EPYC)."]}